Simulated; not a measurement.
{"formula": "Cs5LiBi2", "space_group": "P6_3/mmc", "property": "orbital make-up of the electronic states", "method": {"name": "r²SCAN+rVV10, with Löwdin's projections of the states", "program": "our DFT code", "known_error": "In our tests on 61 crystals, our DFT code and VASP agreed within 0.05 eV on a centre and 1 point on a share nine times in ten, but another choice of orbitals often changes a share by 10 to 60% of itself, and typically moves a centre by 0.1 eV, or by 0.3 for an early metal's d and 0.7 for a metal's p."}, "notes": ["Our DFT code projects the states on free atoms' orbitals, made orthogonal by Löwdin's method, and our own script averages over energy, so counts and shares are approximate.", "A shell's centre is the mean energy of the middle 80% of its filled states, over all its element's atoms, and its marks are the means around their 10% and 90% points. Its count includes its share of the bonds, so a formally empty shell has one too.", "Energies are from the valence-band top, and states are counted down to −17 eV. A shell may have gaps between its marks, so its centre is a mean and needn't be a level. Weight in a distant band can pull a mark far out, and the centre too.", "The shares of the highest filled and the lowest empty state are means over any states that are degenerate with them. Those within 0.3 eV can differ, since a flatter band nearby can outweigh that state.", "The empty d shell of Cs isn't projected on, so the other atoms' shares take in part of that weight.", "These states are calculated without spin–orbit coupling, which would split Bi 6p and Cs 5p, and could mix or swap the make-up of the band edges.", "The remaining notes are on the crystal's structure and ground state.", "Without spin–orbit coupling, the gap in r²SCAN+rVV10 of a compound of Pb, Bi or Po can be far wider than the real one, as it is in PbTe and Bi₂Te₃.", "With spin–orbit coupling a gap in r²SCAN+rVV10 is usually too narrow, so it needn't be nearer the real one than the gap without."], "caution": "Some of these results are doubtful; see the notes after them.", "values": {"filled_shells": {"Cs 5p": {"electrons_per_atom": 6.0, "centre_eV": -9.97, "lower_mark_eV": -10.4, "upper_mark_eV": -9.5}, "Bi 6s": {"electrons_per_atom": 1.8, "centre_eV": -9.09, "lower_mark_eV": -10.2, "upper_mark_eV": -8.8}, "Bi 6p": {"electrons_per_atom": 4.7, "centre_eV": -0.52, "lower_mark_eV": -1.0, "upper_mark_eV": -0.1}}, "shares_within_0.3_eV_of_the_valence_band_top_percent": {"Bi 6p": 87, "the rest": 13}, "shares_within_0.3_eV_of_the_conduction_band_bottom_percent": {"Bi 6s": 12, "Bi 6p": 11, "the rest": 77}, "shares_of_the_highest_filled_state_percent": {"Bi 6p": 92, "the rest": 8}, "shares_of_the_lowest_empty_state_percent": {"Bi 6s": 14, "Bi 6p": 1, "the rest": 85}}, "structure": {"cell": {"a": 6.65, "c": 21.676}, "sites": [["Cs", "2c", "1/3", "2/3", 0.25], ["Cs", "4e", 0, 0, 0.1389], ["Cs", "4f", "1/3", "2/3", 0.0531], ["Li", "2d", "1/3", "2/3", 0.75], ["Bi", "4f", "1/3", "2/3", 0.6262]], "relaxed_in": "r²SCAN+rVV10", "starting_structure": "a calculated one from the Alexandria database"}, "ground_state": {"method": "r²SCAN+rVV10", "program": "our DFT code", "energy_above_hull_meV_per_atom": 27, "magnetic_order": "none"}, "notes_on_the_results": {"notes": ["The highest energy at which Cs 5p holds most of the states is −9.57 eV, and the next band begins 0.30 eV above that.", "The rest of the states lies in shells that aren't named, such as most elements' outer s, or in no orbital, as between the atoms. At the conduction-band bottom it is so large that the named shells are a poor description. Most metals' empty p shells aren't projected on, so their neighbours' counts and shares take in part of that weight.", "The remaining notes are on the crystal's structure and ground state.", "Spin–orbit coupling takes the ground state's density of states at the Fermi level from 0.00 to 0.09 per eV per atom."]}, "run_times": {"this_property": ["Our DFT code, r²SCAN+rVV10 single point with density of states (16 atoms, 75 k-points, 300-point k-mesh for the density of states): 21 s on 16 vCPUs (AMD EPYC)."]}}